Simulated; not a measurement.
{"formula": "Si", "space_group": "Fd-3m", "property": "self-trapping of a carrier as a small polaron", "of": {"carrier": "hole"}, "method": {"name": "r²SCAN supercell at one k-point, searched from several distortions in PBEsol, with the carrier's self-interaction avoided by taking its energy from an orbital of the distorted, neutral cell and its forces from a run with a twentieth of it", "program": "VASP 6.6.1, with our DFT code for the permittivities", "known_error": "In 34 cases in oxides and halides, of which only three were free holes, it agreed with measurement on whether a carrier traps itself."}, "structure": {"origin_choice": 2, "cell": {"a": 5.444}, "sites": [["Si", "8a", 0.125, 0.125, 0.125]], "relaxed_in": "r²SCAN", "starting_structure": "a measured one from the Crystallography Open Database"}, "values": {"trapping_energy_eV": 0.0}, "ground_state": {"method": "r²SCAN", "program": "our DFT code", "energy_above_hull_meV_per_atom": 0, "magnetic_order": "none"}, "notes_on_the_results": {"notes": ["The supercell has 54 atoms, and its images lie 11.5 Å apart. In that cell, at one mean-value k-point, away from Γ, VASP relaxed two starting distortions with PBEsol, in which none bound the hole, and then the likeliest of them with r²SCAN. In r²SCAN, at that k-point, the undistorted cell's highest filled orbital is 100% on Si, counting only what lies within spheres about the atoms.", "No self-trapped hole was found. From the likeliest starting structure it spread too far to count as localised in both functionals, even when the forces that it exerts on the atoms were artificially increased. So the trapping energy is given as 0. A large polaron, wider than the cell, isn't ruled out.", "The remaining notes are on the crystal's structure and ground state.", "At its size, the gap in r²SCAN is typically 20 to 40% too narrow, by our tests, and can be under half the real one."]}, "run_times": {"this_property": ["Our DFT code, r²SCAN single point (2 atoms, 6×6×6 k-mesh): 5 s on 4 vCPUs (Intel Xeon).", "Our DFT code, r²SCAN DFPT Γ-point phonons, permittivity and Born charges with their ground state (2 atoms, 7×7×7 k-mesh, 12×12×12 k-mesh for the density and further k-points of its own for the field's response): 14 s on 4 vCPUs (Intel Xeon)."]}}